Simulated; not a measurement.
{"formula": "Bi4MgTe7", "space_group": "P-3m1", "property": "electronic permittivity and Born charges", "method": {"name": "HSE06 perturbation theory, with the ions held, on the structure from r²SCAN+rVV10", "program": "dft", "known_error": "In our tests of HSE06 on 19 crystals without moments, the electronic permittivity was typically 2% from the measured one, and at worst 35% too low."}, "notes": ["The structure's stability wasn't tested in HSE06.", "The remaining notes are on the crystal's structure and ground state.", "The ground state's two gaps alone don't show whether spin–orbit coupling has inverted the bands.", "Without spin–orbit coupling, the gap in r²SCAN+rVV10 of a compound of Pb, Bi or Po can be far wider than the real one, as it is in PbTe and Bi₂Te₃.", "With spin–orbit coupling a gap in r²SCAN+rVV10 is usually too narrow, unless the bands are inverted, so it needn't be nearer the real one than the gap without."], "caution": "Some of these results are doubtful; see the notes after them.", "structure": {"cell": {"a": 4.366, "c": 24.413}, "sites": [["Bi", "2d", "1/3", "2/3", 0.152], ["Bi", "2d", "1/3", "2/3", 0.416], ["Mg", "1a", 0, 0, 0], ["Te", "1b", 0, 0, 0.5], ["Te", "2c", 0, 0, 0.2219], ["Te", "2d", "1/3", "2/3", 0.6547], ["Te", "2d", "1/3", "2/3", 0.9342]], "relaxed_in": "r²SCAN+rVV10", "starting_structure": "a calculated one, made by putting other elements into a structure from the Materials Project or the Crystallography Open Database and relaxing it with the learned potential PET-OMat"}, "values": {"electronic_permittivity": null, "refractive_index": null, "principal_refractive_indices": null, "birefringence": null, "reflectance_below_the_gap": null, "electronic_polarisability_Å3_per_formula_unit": null, "electronic_permittivity_tensor": null, "born_charges_e": null}, "ground_state": {"method": "r²SCAN+rVV10", "program": "dft", "energy_above_hull_meV_per_atom": 4, "magnetic_order": "none"}, "notes_on_the_results": {"notes": ["Those differ slightly, which adds to the error of any difference between the runs, and can by itself fail a check.", "The numbers that follow are only as calculated, and are too unsure to count as results. The response to a field didn't converge with the k-points of our usual mesh, and no finer one was run.", "Electronic permittivity ε∞, with the ions held: 18.66 in the plane of a and b and 13.82 along c, with a mean of 17.05. Well below the gap and above the vibrations, the mean gives a refractive index of 4.129, and the birefringence is 0.602, with the lower index for a field along c.", "Born charges in e, as means over directions, with their range over an element's sites: Bi +5.16 to +5.88, Mg +3.91, Te −5.25 to −2.73.", "Where the gap without exact exchange is narrow or closed, as it is here, HSE06's electronic permittivity can be far off.", "Spin–orbit coupling more than halves the gap in r²SCAN+rVV10, so these values, which leave it out, may be far off."]}, "run_times": {"this_property": ["HSE06 single point (12 atoms, 25 k-points): 20 s on 16 vCPUs (AMD EPYC).", "HSE06 DFPT permittivity and Born charges with their ground state (12 atoms, 25 k-points): 8.4 min on 32 vCPUs (AMD EPYC).", "r²SCAN DFPT permittivity and Born charges with their ground state (12 atoms, 25 k-points): 56 s on 16 vCPUs (AMD EPYC).", "r²SCAN DFPT permittivity and Born charges with their ground state (12 atoms, 98 k-points, 200-point k-mesh for the density and further k-points of its own for the field's response): 2.6 min on 16 vCPUs (AMD EPYC).", "Together these used 5.5 vCPU-hours."]}}